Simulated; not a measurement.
{"formula": "Ni6PtSb", "space_group": "P-6m2", "property": "Mössbauer parameters", "of": {"nucleus": "121Sb"}, "method": {"name": "r²SCAN", "program": "dft", "known_error": "In our tests its isomer shifts missed 16 measured ones by 0.5 mm/s on average, and its quadrupole couplings missed 83 measured ones of various elements, three of them Sb's, by 10% in the median."}, "notes": ["The parameters are for atoms at rest. Velocities are for the γ ray of 37.13 keV. The coupling is eQVzz, for the ground level's tabulated quadrupole moment Q of −543 mb (Stone, IAEA, INDC(NDS)-0833, 2021).", "The hyperfine field rests on the calculated magnetic order, leaves out its orbital and dipolar parts, and isn't given as a value. At Sb in Pd₂MnSb it was 15% too large (Phys. Rev. C 13, OSTI 7362589).", "The isomer shift is against InSb, from the density at the nucleus by a straight line that is fitted to the measured shifts of 16 sites. In our tests that line put InSb itself at +0.47 mm/s, and not at zero. How well it ranks similar crystals hasn't been tested.", "Spin–orbit coupling is left out, which can move the gradients at and beside Pt and Sb. In our tests it moved some heavy elements' by next to nothing, and Bi's in Bi₂Se₃ by over half.", "The gradients are those of the magnetic state, whose order, uneven filling of the orbitals or slight distortion can give a site a gradient or an asymmetry that the structure's symmetry forbids.", "The remaining notes are on the crystal's structure and ground state.", "r²SCAN can give a metal moments that are too large, or that the real one lacks, and can choose the wrong order."], "structure": {"cell": {"a": 5.161, "c": 4.232}, "sites": [["Ni", "3j", 0.5075, 0.4925, 0], ["Ni", "3k", 0.8308, 0.1692, 0.5], ["Pt", "1a", 0, 0, 0], ["Sb", "1d", "1/3", "2/3", 0.5]], "relaxed_in": "r²SCAN", "starting_structure": "a calculated one from the Alexandria database"}, "values": {"sites": {"Sb": {"isomer_shift_mm_per_s": 2.62, "quadrupole_coupling_mm_per_s": -1.04, "Vzz_1e21_V_per_m2": 2.36, "asymmetry": 0, "Vzz_axis": "along c", "contact_hyperfine_field_T": null}}}, "ground_state": {"method": "r²SCAN", "program": "dft", "energy_above_hull_meV_per_atom": 63, "magnetic_order": "ferromagnetic"}, "notes_on_the_results": {"notes": ["At Sb the calculation gives a contact hyperfine field of +36.2 T, counted as positive along the crystal's net spin moment.", "By Löwdin's projections, Sb's valence shell holds 1.61 s and 3.66 p electrons, of which the p orbital along the axis of Vzz holds 1.23 electrons, and the two across it 1.22 each on average. These counts move charge from anions to cations, so they compare only between sites with like neighbours, and to about 0.03 electron. In our tests an imbalance of under 0.2 electron followed the gradient poorly. In a few test crystals an s electron was worth about −19 mm/s of shift, and a p electron +1."]}, "run_times": {"this_property": ["r²SCAN single point with electric field gradients, 2 runs (8 atoms, spin-polarised): 69 s (2,205 k-points) and 2.2 min (4,864 k-points) on 16 vCPUs (AMD EPYC).", "r²SCAN single point (8 atoms, 1,200 k-points, spin-polarised): 2.1 min on 4 vCPUs (AMD EPYC).", "Together these used 63 vCPU-minutes."]}}